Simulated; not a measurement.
{"formula": "MgMnV(PO4)2F2", "space_group": "P-1", "property": "magnetic ground state among collinear orders", "method": {"name": "r²SCAN+U (U = 1.7 eV on Mn and 1 eV on V)", "program": "dft", "known_error": "On oxides and halides with a U in our tests, it told rightly whether a magnet has a net moment or is an antiferromagnet in 158 of 184, missed measured ordered moments by 0.3 μB on average, and gave an order to 10 of 11 that really have none. Its competing phases and elements may have used one too. Put on one zero, their energies agreed within 0.13 meV per atom in nine of ten, but about one magnetic run in fifty ended in another state."}, "notes": ["The moments are spins alone, and a site's is that within a sphere whose radius is about 0.4 of its atom's shortest bond.", "A label such as O4 counts that element's sites, in the structure's order.", "In our tests on oxides, the gap in r²SCAN with a U missed measured ones by 0.5 eV on average, and was about as often too wide as too narrow."], "caution": "Some of these results are doubtful; see the notes after them.", "structure": {"cell": {"a": 5.205, "b": 5.374, "c": 7.269, "alpha": 69.09, "beta": 70.59, "gamma": 89.32}, "sites": [["Mg", "1a", 0, 0, 0], ["Mn", "1c", 0, 0.5, 0], ["V", "1f", 0.5, 0, 0.5], ["P", "2i", 0.389, 0.6331, 0.2519], ["O", "2i", 0.1764, 0.6901, 0.1443], ["O", "2i", 0.318, 0.2816, 0.9099], ["O", "2i", 0.3466, 0.3351, 0.3884], ["O", "2i", 0.346, 0.8175, 0.3823], ["F", "2i", 0.1693, 0.8909, 0.7505]], "relaxed_in": "r²SCAN+U (U = 1.7 eV on Mn and 1 eV on V)", "starting_structure": "a calculated one from the Materials Project"}, "values": {"magnetic_order": "antiferromagnetic", "kind_of_order_is_decided_in_this_method": true, "net_moment_μB_per_formula_unit": 0.0, "site_moments_μB": {"Mn": [4.16, -4.16], "V": [0.88, -0.88], "O4": [0.04, -0.04]}, "list_of_orders": [{"order": "the ground state's order (spins opposed in all of the Mn–V pairs at 3.76 Å, all at 5.13 Å and all of the Mn–Mn pairs at 5.37 Å)", "energy_meV_per_magnetic_atom": -1.5}, {"order": "parallel spins", "energy_meV_per_magnetic_atom": 0}, {"order": "spins opposed in all of the Mn–V pairs at 3.76 Å, none at 5.13 Å and all of the Mn–Mn pairs at 5.37 Å", "energy_meV_per_magnetic_atom": 1.9}, {"order": "Mn opposed to V (spins opposed in all of the Mn–V pairs at 3.76 Å, all at 5.13 Å and none of the Mn–Mn pairs at 5.37 Å)", "energy_meV_per_magnetic_atom": 14.2}]}, "ground_state": {"method": "r²SCAN+U", "program": "dft", "energy_above_hull_meV_per_atom": 50}, "notes_on_the_results": {"notes": ["By their coarse meshes of k-points, the list's energies can be several meV off.", "Spins are opposed in all of the Mn–V pairs at 3.76 Å and in all at 5.13 Å. The spins form alternating (0 1 −1) layers, 3.4 Å apart.", "This is the lowest state found from 14 collinear starts. The list's distances and energies, per Mn or V atom, are from rougher runs with fewer k-points, on the structure relaxed from parallel spins. With the full k-points, and relaxed only where that promised a gain, this state lies 1.5 meV per Mn or V atom below parallel spins. Relaxing this order promised next to no gain, so its structure is the one to which the parallel start relaxed. The list leaves out further states, from +4.0 up.", "The electrons with a U may settle in several states, and this is the lowest that a search found in this cell."]}}